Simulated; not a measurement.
{"material": "amorphous SiO₂/largely crystalline HfO₂ with an oxide layer of 75% Gd and 25% Ra", "family": "dipole layers between amorphous silica and largely crystalline hafnia", "design": {"dopant": "Gd", "codopant": "Ra", "share": 25}, "added_cations_1e14_per_cm2": {"Gd": 5.44, "Ra": 1.81}, "method": "Learned potentials made this structure. NEP89 quenched the two films, and PET-MAD relaxed them, and then, with every mass set to 25 u, melted the middle of the stack at 5000 K, held it at 3200 K for 4.5 ps, cooled it to 1400 K in 9 ps and then to 100 K, and relaxed it. r²SCAN in VASP at 420 eV (PAW, Γ point, dipole correction) then relaxed it for up to 12 steps, towards 0.12 eV/Å. Atoms tagged 0 stayed where the potentials put them, and those tagged 2 moved as one body. A threshold shift is the vacuum step of a blank, which is the same stack with a layer of HfO₂, less this stack's. The learned potential is poor for open 4f shells, so it melted Y in place of Gd, and only the DFT relaxation tells the two apart. There Gd is trivalent, with its 4f electrons held in the core, so their levels are left out of the gap. Our DFT code has no PAW file of Eu, Gd or Yb with 4f in the core, so VASP calculated these cells. The undoped ones are our DFT code's.", "check_against_measurements": "This method missed its check: for six elements, differences between mean shifts were 0.32 V off, where 0.25 was allowed and predicting no change gives 0.44. That supports a large change's direction, and not its size. The other quantities are unchecked. Measured with Gd alone, in other stacks: about −0.35 V from a cap of unknown dose, though +0.11 V without the gate's silicon overlayer (Caraveo-Frescas et al., Applied Physics Letters, 2012). No measured shift was compared for Ra.", "limits": "There is no silicon channel, gate metal or fixed charge, and the layer was put at the interface by hand. The potentials have no explicit long-range electrostatics. PET-MAD's energies favour large dipoles more than r²SCAN's do, so it probably exaggerates differences between layers. The slab's free faces can set its gap. The melt's height is fixed by an assumed volume for each oxide, which the added thickness mostly repeats.", "note": "This is one small glass. Its step scatters from glass to glass by 0.6 to 1.2 V, depending on the layer, so only the mean of many is a prediction. A state's shares are of its weight inside VASP's PAW spheres, and another division would give other shares.", "zero_of_the_shifts": "The blank only adds HfO₂ to HfO₂, which should shift nothing, yet its vacuum step lies 0.26 ± 0.05 V from that of the stack with no layer, for an unknown cause. So the zero of these shifts is unsure by about that much, and those from the blank were mostly more negative than the measured ones.", "threshold_shift_of_all_cells_V": {"mean": -0.665, "standard_error": 0.073, "cells": 128, "mean_from_the_stack_with_no_layer": -0.4}, "r2SCAN": {"vacuum_step_hafnia_less_silica_eV": -0.664, "slab_gap_eV": 3.712, "highest_filled_state_shares": {"O": 0.86, "Si": 0.0, "Hf": 0.05, "Gd": 0.08, "Ra": 0.01}, "lowest_empty_state_shares": {"O": 0.22, "Si": 0.02, "Hf": 0.5, "Gd": 0.24, "Ra": 0.02}, "threshold_shift_V": -1.177, "largest_force_left_eV_per_angstrom": 0.708, "dopants": {"Gd": {"effective_coordination_number": 4.7, "oxygen_bond_angstrom": 2.249, "share_of_its_oxygens_on_Si": 0.52, "share_of_its_oxygens_on_Hf": 0.56}, "Ra": {"effective_coordination_number": 6.55, "oxygen_bond_angstrom": 2.906, "share_of_its_oxygens_on_Si": 0.29, "share_of_its_oxygens_on_Hf": 0.79}}, "Si_O_Si_bridges": 42, "oxygens_on_one_Si": 13, "O_O_bonds": 0}, "structure_from_the_learned_potentials": {"cell_angstrom": [10.5, 10.5, 30.0], "elements": "O Si O Si O O Si Si O Si O Si O O O O Si O O O O Si Si O O O Si O O O O O Si O O O O Si O O O O Si O O Si Si Si O O O Si O O Si O O O O O O Si Si O O O O O Si Si Si Si O Hf O O Hf O O O Hf Hf O O O Hf O Hf O Hf O O Hf O O O O Hf O O O O O Hf Hf O O Hf Hf O O Hf Hf O Hf O O Hf O O O O O O O O Hf O Hf O Hf O O O O O O Hf O O O Hf Hf Hf Gd O Gd Gd Ra O O O Gd O O Ra O O Gd O O Gd O", "tags": "0011100001111100010101111001100101010111011010111111001101100000000000111122222221121211112122221211111121212222222221211112222111221212111121111111111111111111111", "positions_angstrom": [[10.264, 2.8, 5.617], [2.263, 7.018, 7.162], [9.82, 8.609, 12.759], [8.343, 1.482, 11.114], [6.028, 4.927, 12.444], [3.798, 2.827, 8.407], [10.419, 5.594, 7.657], [8.931, 3.667, 6.126], [3.517, 6.931, 6.159], [5.702, 9.134, 12.536], [4.973, 1.319, 10.554], [3.297, 3.55, 9.75], [0.345, 0.008, 14.158], [9.745, 8.888, 10.022], [2.628, 7.058, 8.742], [5.298, 7.05, 7.982], [6.586, 6.3, 8.575], [0.658, 8.795, 17.273], [7.691, 7.498, 8.64], [8.768, 6.801, 11.058], [1.378, 5.684, 6.978], [1.593, 4.248, 11.97], [5.836, 10.123, 17.156], [9.252, 2.463, 10.147], [9.156, 0.713, 12.271], [4.754, 1.205, 6.465], [3.985, 2.627, 6.802], [7.468, 0.481, 10.236], [8.526, 6.424, 13.63], [5.816, 10.239, 8.436], [1.142, 0.468, 6.248], [4.589, 8.192, 13.16], [9.658, 3.0, 8.687], [4.502, 9.256, 17.285], [2.437, 2.69, 6.254], [2.571, 4.671, 13.222], [10.167, 6.987, 8.434], [8.557, 7.647, 12.531], [2.627, 4.908, 9.342], [7.29, 9.401, 17.17], [7.506, 3.908, 5.34], [3.914, 6.377, 11.1], [5.869, 0.126, 10.01], [3.308, 9.922, 7.558], [0.204, 3.89, 12.722], [5.055, 7.336, 6.395], [0.864, 9.246, 10.148], [9.064, 7.527, 9.531], [4.663, 3.942, 10.583], [7.476, 2.603, 11.896], [1.819, 8.014, 10.75], [5.235, 5.385, 11.132], [1.452, 8.335, 6.654], [1.031, 9.946, 8.654], [2.459, 6.386, 10.161], [2.292, 3.079, 11.012], [5.306, 8.948, 6.172], [6.374, 5.823, 10.082], [7.205, 8.483, 12.664], [5.923, 6.235, 5.53], [10.247, 4.506, 8.84], [1.723, 9.815, 7.232], [6.281, 4.722, 6.101], [6.855, 5.044, 7.59], [4.933, 3.802, 6.173], [8.547, 2.899, 7.509], [9.44, 5.187, 6.436], [0.447, 2.175, 8.102], [0.943, 2.064, 6.533], [4.836, 10.209, 7.13], [4.912, 0.808, 14.616], [10.341, 10.176, 12.686], [0.666, 5.238, 21.005], [0.495, 9.313, 19.212], [0.601, 6.384, 24.597], [0.595, 8.826, 24.658], [9.35, 2.438, 24.236], [2.346, 6.433, 22.638], [4.096, 6.383, 24.595], [2.347, 1.185, 22.654], [2.346, 7.679, 24.227], [1.348, 4.129, 14.882], [7.598, 2.76, 20.375], [9.347, 9.158, 22.845], [5.919, 5.028, 19.024], [5.849, 2.438, 24.236], [4.079, 10.468, 20.958], [7.82, 4.328, 19.065], [7.667, 0.056, 20.926], [2.467, 6.437, 20.406], [5.844, 6.437, 22.637], [7.719, 4.511, 17.013], [0.6, 5.02, 23.12], [2.347, 3.903, 22.839], [7.598, 8.826, 24.66], [0.598, 3.582, 24.655], [5.898, 0.35, 18.674], [9.347, 7.681, 24.228], [7.683, 5.634, 20.863], [0.827, 7.752, 20.488], [5.889, 0.714, 15.948], [9.079, 8.146, 19.461], [4.05, 5.203, 21.0], [8.601, 5.33, 15.495], [4.097, 10.272, 23.136], [0.471, 0.037, 20.949], [9.35, 6.433, 22.641], [0.598, 3.851, 19.324], [7.599, 10.274, 23.139], [5.849, 3.908, 22.841], [7.599, 1.14, 24.613], [2.348, 2.435, 24.236], [0.597, 10.272, 23.137], [9.351, 3.904, 22.837], [7.601, 5.02, 23.118], [0.601, 1.138, 24.613], [4.096, 8.824, 24.657], [9.319, 1.478, 20.48], [4.099, 1.138, 24.612], [2.687, 5.002, 15.973], [1.123, 2.418, 15.639], [2.817, 7.617, 18.681], [9.413, 2.851, 18.708], [5.849, 9.162, 22.849], [7.601, 3.582, 24.651], [5.848, 1.189, 22.654], [5.847, 7.68, 24.227], [0.012, 5.39, 15.861], [7.633, 9.442, 19.187], [9.56, 5.405, 18.983], [4.097, 5.019, 23.12], [2.346, 9.158, 22.845], [6.133, 8.142, 19.547], [9.348, 1.184, 22.655], [9.395, 0.175, 18.859], [7.596, 6.385, 24.591], [0.528, 2.573, 20.876], [2.31, 1.359, 20.415], [2.329, 10.26, 19.079], [4.05, 7.693, 20.814], [4.097, 3.581, 24.652], [9.616, 6.593, 20.591], [4.068, 9.095, 19.343], [5.668, 6.371, 20.517], [2.756, 7.201, 13.063], [2.003, 5.22, 18.742], [1.782, 9.834, 15.626], [5.336, 2.584, 12.26], [9.252, 1.592, 16.241], [1.756, 2.389, 18.65], [5.706, 0.133, 13.285], [2.029, 7.787, 14.961], [8.501, 4.491, 12.345], [5.538, 9.314, 10.927], [3.897, 2.508, 20.154], [3.963, 3.443, 17.614], [3.542, 0.092, 14.868], [8.532, 3.802, 14.403], [1.72, 6.743, 16.961], [4.783, 2.367, 14.291], [1.384, 5.731, 11.281], [5.736, 1.578, 20.555], [0.903, 10.263, 11.432]]}, "structure_after_r2SCAN": {"cell_angstrom": [10.5, 10.5, 30.0], "elements": "O Si O Si O O Si Si O Si O Si O O O O Si O O O O Si Si O O O Si O O O O O Si O O O O Si O O O O Si O O Si Si Si O O O Si O O Si O O O O O O Si Si O O O O O Si Si Si Si O Hf O O Hf O O O Hf Hf O O O Hf O Hf O Hf O O Hf O O O O Hf O O O O O Hf Hf O O Hf Hf O O Hf Hf O Hf O O Hf O O O O O O O O Hf O Hf O Hf O O O O O O Hf O O O Hf Hf Hf Gd O Gd Gd Ra O O O Gd O O Ra O O Gd O O Gd O", "tags": "0011100001111100010101111001100101010111011010111111001101100000000000111122222221121211112122221211111121212222222221211112222111221212111121111111111111111111111", "positions_angstrom": [[10.264, 2.8, 5.617], [2.263, 7.018, 7.162], [9.866, 8.584, 12.744], [8.272, 1.465, 11.106], [5.86, 4.969, 12.462], [3.798, 2.827, 8.407], [10.419, 5.594, 7.657], [8.931, 3.667, 6.126], [3.517, 6.931, 6.159], [5.773, 9.013, 12.492], [4.902, 1.244, 10.612], [3.217, 3.574, 9.678], [0.367, 0.017, 14.102], [9.664, 8.95, 9.974], [2.628, 7.058, 8.742], [5.298, 7.05, 7.982], [6.586, 6.3, 8.575], [0.728, 8.575, 17.123], [7.691, 7.498, 8.64], [8.828, 6.776, 11.014], [1.378, 5.684, 6.978], [1.668, 4.031, 11.868], [6.153, 9.83, 16.979], [9.2, 2.497, 10.156], [9.142, 0.687, 12.216], [4.754, 1.205, 6.465], [3.985, 2.627, 6.802], [7.428, 0.467, 10.209], [8.588, 6.325, 13.555], [5.816, 10.239, 8.436], [1.142, 0.468, 6.248], [4.823, 7.98, 13.227], [9.658, 3.0, 8.687], [4.803, 9.004, 17.162], [2.437, 2.69, 6.254], [2.83, 3.976, 13.026], [10.167, 6.987, 8.434], [8.638, 7.589, 12.506], [2.499, 4.936, 9.37], [7.569, 9.039, 16.998], [7.506, 3.908, 5.34], [3.916, 6.443, 11.059], [5.83, 0.089, 10.029], [3.308, 9.922, 7.558], [0.302, 3.736, 12.694], [5.055, 7.336, 6.395], [0.798, 9.239, 10.118], [9.066, 7.544, 9.515], [4.567, 3.977, 10.531], [7.365, 2.58, 11.854], [1.592, 7.913, 10.644], [5.179, 5.404, 11.08], [1.452, 8.335, 6.654], [1.031, 9.946, 8.654], [2.403, 6.436, 10.215], [2.156, 2.913, 10.754], [5.306, 8.948, 6.172], [6.388, 5.775, 10.074], [7.308, 8.456, 12.586], [5.923, 6.235, 5.53], [10.247, 4.506, 8.84], [1.723, 9.815, 7.232], [6.281, 4.722, 6.101], [6.855, 5.044, 7.59], [4.933, 3.802, 6.173], [8.547, 2.899, 7.509], [9.44, 5.187, 6.436], [0.447, 2.175, 8.102], [0.943, 2.064, 6.533], [4.836, 10.209, 7.13], [5.118, 0.661, 14.61], [10.35, 10.158, 12.64], [0.892, 4.925, 20.748], [0.654, 9.045, 19.058], [0.82, 6.09, 24.345], [0.814, 8.532, 24.406], [9.569, 2.144, 23.984], [2.565, 6.14, 22.386], [4.315, 6.089, 24.343], [2.566, 0.892, 22.402], [2.565, 7.386, 23.975], [1.428, 3.86, 14.678], [7.843, 2.525, 20.176], [9.566, 8.864, 22.593], [6.147, 4.755, 18.814], [6.068, 2.144, 23.984], [4.28, 10.189, 20.694], [8.064, 4.068, 18.857], [7.883, -0.2, 20.727], [2.682, 6.112, 20.154], [6.063, 6.144, 22.386], [7.874, 4.16, 16.813], [0.818, 4.727, 22.868], [2.566, 3.61, 22.587], [7.817, 8.532, 24.408], [0.817, 3.289, 24.403], [6.301, 0.176, 18.411], [9.566, 7.388, 23.977], [7.911, 5.354, 20.625], [1.058, 7.426, 20.22], [6.266, 0.412, 15.768], [9.285, 7.891, 19.36], [4.276, 4.932, 20.766], [8.681, 5.161, 15.371], [4.316, 9.979, 22.884], [0.683, -0.249, 20.74], [9.569, 6.14, 22.389], [0.82, 3.527, 19.05], [7.818, 9.98, 22.887], [6.068, 3.615, 22.589], [7.818, 0.847, 24.361], [2.567, 2.142, 23.984], [0.816, 9.979, 22.885], [9.57, 3.61, 22.585], [7.82, 4.726, 22.866], [0.82, 0.845, 24.361], [4.314, 8.53, 24.405], [9.52, 1.224, 20.264], [4.318, 0.844, 24.36], [2.835, 5.084, 15.431], [1.331, 2.282, 15.649], [3.008, 7.334, 18.447], [9.61, 2.588, 18.486], [6.068, 8.868, 22.597], [7.82, 3.289, 24.399], [6.067, 0.896, 22.402], [6.066, 7.386, 23.975], [0.096, 5.092, 15.667], [7.854, 9.171, 19.033], [9.78, 5.161, 18.716], [4.316, 4.726, 22.868], [2.565, 8.865, 22.594], [6.342, 7.892, 19.382], [9.567, 0.891, 22.403], [9.576, -0.087, 18.676], [7.815, 6.092, 24.339], [0.747, 2.278, 20.623], [2.519, 1.078, 20.158], [2.501, 9.95, 18.852], [4.242, 7.388, 20.576], [4.316, 3.287, 24.4], [9.848, 6.287, 20.361], [4.227, 8.785, 19.128], [5.889, 6.096, 20.286], [3.284, 6.566, 13.518], [2.216, 4.913, 18.469], [1.852, 9.762, 15.541], [5.163, 2.617, 12.304], [9.18, 1.35, 16.047], [1.972, 2.073, 18.416], [5.714, 0.032, 13.182], [2.171, 7.687, 14.892], [8.568, 4.417, 12.176], [5.55, 9.216, 10.888], [4.062, 2.256, 19.907], [4.111, 3.266, 17.303], [3.737, 0.024, 15.008], [8.578, 3.705, 14.202], [1.674, 6.54, 16.822], [5.035, 2.255, 14.443], [1.566, 5.634, 11.497], [5.926, 1.357, 20.309], [0.901, 10.261, 11.386]]}, "run_times": ["melt and quench of 2 cells with the learned potential PET-MAD, 64 runs (163 atoms): 2,218 to 5,334 s each on 4 vCPUs (AMD EPYC, Intel Xeon).", "r²SCAN relaxation in VASP, 128 runs (163 atoms): 1,166 to 4,806 s each on 16 vCPUs (AMD EPYC, Intel Xeon).", "HSE06 single point in VASP, 4 runs (163 atoms): 1,309 to 2,585 s each on 16 vCPUs (AMD EPYC, Intel Xeon)."]}